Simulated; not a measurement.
{"formula": "BaMg4Pd2", "space_group": "P4_2/mnm", "property": "relaxed structure and formation energy", "method": {"name": "r²SCAN", "program": "dft", "known_error": "On alloys and other crystals with few anions or none in our tests, it missed measured formation enthalpies by 0.05 eV per atom and volumes by 1.5% on average. Its competing phases and elements may have used any of our builds. Put on one zero, their energies agreed within 0.13 meV per atom in nine of ten, but about one magnetic run in fifty ended in another state."}, "notes": ["A learned potential took the relaxation's first steps, and DFT finished it. No distortion of lower symmetry was looked for, except any that an order of spins or orbitals brings, so the crystal may be unstable against one.", "The hull is built from a list of measured and predicted phases of these elements, in the same method. Most of those were relaxed by a learned potential and then loosely by DFT, which in a few left the potential's cell as it was.", "In our tests the cohesive energies of 22 transition metals missed by 0.4 eV per atom on average, and a compound carries its elements' errors in proportion.", "The states at the Fermi level are averaged over about 0.1 eV.", "The formation energy is relative to bcc Ba, hcp Mg and fcc Pd (ferromagnetic in r²SCAN, unlike the real metal; the moments lower that metal by about 10 meV per Pd atom).", "Our list of phases has no other structure of this formula, so none was compared."], "values": {"formation_energy_eV_per_atom": -0.461, "energy_above_hull_meV_per_atom": 10, "cohesive_energy_eV_per_atom": 2.9, "band_gap_eV": 0.0, "states_at_fermi_level_per_eV_per_atom": 0.4, "unenhanced_sommerfeld_coefficient_mJ_per_K2_per_mol_of_atoms": 0.94, "density_g_per_cm3": 4.65, "volume_Å3_per_atom": 22.8, "magnetic_order": "none", "dimensions_of_bonding": 3, "is_polar": false, "nearest_neighbours_Å": {"Mg–Pd": 2.77, "Ba–Pd": 3.25}, "neighbours": {"Ba": "6 Pd (2 at 3.25 and 4 at 3.53 Å) and 12 Mg at 3.72 Å", "Mg": "3 Pd (2 at 2.77 and 1 at 2.85 Å), 6 Mg (1 at 3.01, 1 at 3.09 and 4 at 3.12 Å) and 3 Ba at 3.72 Å", "Pd": "6 Mg (4 at 2.77 and 2 at 2.85 Å) and 3 Ba (1 at 3.25 and 2 at 3.53 Å)"}, "lowest_mixture_of_other_formulas": [{"formula": "BaMg2Pd", "space_group": "Cmcm", "share_of_atoms": 0.571, "formation_energy_eV_per_atom": -0.43, "structure_is_by_analogy": true}, {"formula": "Mg2Pd", "space_group": "Fd-3m", "share_of_atoms": 0.429, "formation_energy_eV_per_atom": -0.528, "structure_is_from": "the Materials Project"}], "energy_above_that_mixture_meV_per_atom": 10}, "structure": {"cell": {"a": 8.462, "c": 4.458}, "sites": [["Ba", "2a", 0, 0, 0], ["Mg", "8i", 0.1589, 0.5896, 0], ["Pd", "4f", 0.2716, 0.2716, 0]], "relaxed_in": "r²SCAN", "before_relaxation": {"source": "a calculated one from the Alexandria database", "space_group": "P4_2/mnm", "cell": {"a": 8.459, "c": 4.533}, "sites": [["Ba", "2a", 0, 0, 0], ["Mg", "8i", 0.16, 0.5887, 0], ["Pd", "4f", 0.2717, 0.2717, 0]]}}, "notes_on_the_results": {"notes": ["The relaxed crystal is itself among the listed phases, one from Alexandria.", "No moments survive from a start with parallel spins."]}, "run_times": {"relaxation_and_ground_state": ["The learned potential PET-MAD, first guess at the structure, which DFT may not use (14 atoms): 15 s on 4 vCPUs (AMD EPYC).", "r²SCAN single point, 4 runs (14 atoms): from 15 s (108 k-points, light settings) to 32 s (300 k-points) on 4 vCPUs (AMD EPYC), summing to 86 s.", "r²SCAN relaxation, 2 runs (14 atoms): 13 s (108 k-points, 5 steps) and 17 s (300 k-points, 4 steps) on 16 vCPUs (AMD EPYC).", "r²SCAN single point with band energies (14 atoms, 160 k-points, bands at 93 k-points): 16 s on 16 vCPUs (AMD EPYC).", "Together these used 19 vCPU-minutes."]}}